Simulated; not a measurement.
{"formula": "CoS", "space_group": "C2/m", "property": "phonon spectrum", "method": {"name": "harmonic phonons by finite displacements in r²SCAN+rVV10", "program": "The DFT code for the forces and phonopy 4.13 for the interpolation, with our own scripts for the force constants and sums", "known_error": "In our tests on crystals that r²SCAN makes magnetic metals, the highest optical frequency at Γ, without any longitudinal shift, was typically 4% from the measured one and at worst 19% (12 crystals), but it gave a stable ferromagnet (hcp Co) a large imaginary mode in two programs."}, "notes": ["The force constants are from frozen waves at 6 distinct wavevectors, on a superlattice that is at least 7 Å across. The softest waves were calculated again with more k-points.", "The electrons are smeared by 0.15 eV, which weakens any anomaly that comes from the Fermi surface.", "The sums over the modes are given whether or not the crystal survives to each temperature, and leave out anharmonicity, thermal expansion, the electrons' part and the spins' part.", "The k-points can move a metal's low modes far: in our tests a denser mesh raised one by half in one metal, and made a large imaginary one real in another.", "The spectrum is that of this magnetic state, and weak moments that the real metal lacks could hide an instability.", "An instability that the Fermi surface causes between the calculated wavevectors could be missed, as could a weak one to a uniform strain.", "The Debye temperature is that of a Debye spectrum with the same mean frequency, and can lie far from the usual one, which rests on the sound waves.", "A negative frequency is an imaginary one.", "Wavevectors q are in the reciprocal axes of the conventional cell.", "The remaining notes are on the crystal's structure and ground state.", "Without a U, r²SCAN+rVV10 can turn an insulating sulfide or selenide with moments into a metal, as r²SCAN did GaV₄S₈ in our tests, though most such metals had no gap in HSE06 either.", "r²SCAN+rVV10 can give a metal moments that are too large, or that the real one lacks, and can choose the wrong order."], "caution": "Some of these results are doubtful; see the notes after them.", "structure": {"cell": {"a": 6.372, "b": 3.527, "c": 6.287, "beta": 110.2}, "sites": [["Co", "4i", 0.1185, 0, 0.3716], ["S", "4i", 0.246, 0, 0.7457]], "relaxed_in": "r²SCAN+rVV10", "starting_structure": "a calculated one from the Alexandria database"}, "values": {"has_imaginary_modes": false, "highest_frequency_cm-1": 372, "optical_frequencies_at_gamma_cm-1": [125, 154, 248, 277, 323, 329, 348, 368, 372], "frequencies_at_zone_boundary_cm-1": {"q = (0, 0, 1/2)": [22, 22, 59, 126, 154, 248, 265, 323, 333, 350, 368, 372], "q = (1, 0, 0)": [50, 129, 146, 159, 194, 213, 294, 329, 336, 338, 350, 363], "q = (1, 0, 1/2)": [53, 135, 147, 157, 193, 214, 286, 331, 334, 338, 352, 364], "q = (1/2, 1/2, 1/2)": [85, 128, 139, 155, 201, 214, 274, 320, 329, 333, 346, 348], "q = (1/2, 1/2, 0)": [86, 132, 138, 154, 201, 215, 270, 318, 329, 336, 345, 349]}, "dispersion_cm-1": {"(ζ, 0, 0)": {"ζ = 0": [0, 0, 0, 125, 154, 249, 277, 323, 329, 348, 368, 372], "ζ = 1/4*": [-25, 27, 55, 134, 167, 244, 278, 324, 332, 346, 364, 371], "ζ = 1/2*": [-21, 66, 102, 148, 191, 228, 282, 329, 339, 340, 354, 369], "ζ = 3/4*": [37, 105, 136, 157, 203, 212, 290, 331, 335, 341, 348, 366], "ζ = 1": [50, 129, 146, 159, 194, 213, 294, 329, 336, 338, 350, 363]}, "(0, ζ, 0)": {"ζ = 0": [0, 0, 0, 125, 154, 249, 277, 323, 329, 348, 368, 372], "ζ = 1/4*": [47, 65, 121, 148, 164, 235, 270, 314, 333, 344, 359, 359], "ζ = 1/2*": [72, 120, 148, 176, 202, 210, 276, 295, 334, 338, 348, 349], "ζ = 3/4*": [62, 138, 146, 176, 201, 206, 290, 308, 335, 342, 348, 353], "ζ = 1": [50, 129, 146, 159, 194, 213, 294, 329, 336, 338, 350, 363]}, "(0, 0, ζ)": {"ζ = 0": [0, 0, 0, 125, 154, 249, 277, 323, 329, 348, 368, 372], "ζ = 1/8*": [8, 8, 22, 125, 154, 249, 275, 323, 330, 349, 368, 372], "ζ = 1/4*": [15, 16, 41, 126, 154, 248, 271, 323, 331, 349, 368, 372], "ζ = 3/8*": [20, 21, 54, 126, 154, 248, 266, 323, 332, 350, 368, 372], "ζ = 1/2": [22, 22, 59, 126, 154, 248, 265, 323, 333, 350, 368, 372]}}, "density_of_states": {"bin_width_cm-1": 20, "percent_of_modes": [0, 2, 3, 5, 3, 3, 5, 10, 5, 3, 8, 2, 1, 5, 3, 4, 17, 16, 5]}, "mean_frequency_cm-1": 236, "mean_frequency_by_element_cm-1": {"Co": 201, "S": 270}, "debye_temperature_of_the_mean_frequency_K": 452, "widest_gap_cm-1": 12, "branch_groups": [{"branches": 6, "range_cm-1": [0, 249], "kinetic_energy_percent": {"Co": 72, "S": 28}}, {"branches": 6, "range_cm-1": [261, 372], "kinetic_energy_percent": {"S": 72, "Co": 28}}], "zero_point_energy_meV_per_atom": 43.8, "vibrational_free_energy_meV_per_atom": {"50 K": 43, "100 K": 41, "200 K": 27, "298 K": 3, "600 K": -110, "1000 K": -317}, "vibrational_entropy_J_per_K_mol_atoms": {"50 K": 2.7, "100 K": 8.0, "200 K": 18.7, "298 K": 27.0, "600 K": 43.3, "1000 K": 55.8}, "isochoric_heat_capacity_J_per_K_mol_atoms": {"50 K": 4.6, "100 K": 11.3, "200 K": 19.3, "298 K": 22.1, "600 K": 24.2, "1000 K": 24.7}, "isochoric_specific_heat_at_298_K_J_per_g_K": 0.485, "mean_on_site_force_constant_N_per_m": {"Co": 176, "S": 155}, "rms_displacement_along_one_axis_at_298_K_Å": null, "rms_displacement_along_one_axis_at_0_K_Å": null, "rms_displacement_by_axis_at_298_K_Å": null}, "measured": ["Measured on CoS (P63/mmc): heat capacity 47.7 J/(mol K) (298 K).", "Measured on CoS (P63/mmc): standard entropy 55 J/(mol K)."], "ground_state": {"method": "r²SCAN+rVV10", "program": "dft", "energy_above_hull_meV_per_atom": 145, "magnetic_order": "antiferromagnetic"}, "notes_on_the_results": {"notes": ["No mode is imaginary at the wavevectors that were calculated. Between them the interpolation dips to 28i cm⁻¹ in a few modes, which is probably its own error. Calculated directly at q = (2/5, 0, 0), where it gave 28i, the lowest mode is 27 cm⁻¹.", "The zone's boundary is listed only where a wave doubles the cell. The softest mode there has 65% of its kinetic energy on Co and 35% on S, and moves the atoms mostly along b.", "The displacements are unsettled and may be far off, and the sums at 50 to 200 K are less sure than the rest, since they rest on the longest waves, which the interpolation makes too soft.", "The forces are those of its calculated antiferromagnetic order at 0 K.", "The dispersion's lines are in the reciprocal axes of the conventional cell, and run from Γ up to the wave that doubles the primitive cell. A point with * is interpolated, which is least sure for the lowest branches, and can make a real mode imaginary. On a superlattice under 10 Å across, a low mode with * can be off by half or more, as one was in our test of HfVGe. Here the interpolation may well make the lowest modes too soft.", "The remaining notes are on the crystal's structure and ground state.", "The crystal's relaxation began in space group R-3m with 4 atoms in the primitive cell, and didn't keep that symmetry.", "The crystal lies 145 meV per atom above another structure of this formula, one from our own calculations in space group F-43m."]}, "run_times": {"this_property": ["r²SCAN+rVV10 single point, 43 runs (spin-polarised): from 40 s (8 atoms, 1,024 k-points) to 15 min (40 atoms, 320 k-points) on 16 vCPUs, summing to 2.1 h.", "phonopy, phonon spectrum and thermal properties from given force constants (4 atoms): 1 s on 4 vCPUs (AMD EPYC).", "phonopy, phonon density of states from given force constants (4 atoms): 1 s on 4 vCPUs (AMD EPYC).", "phonopy, phonon dispersion from given force constants (4 atoms): 1 s on 4 vCPUs (AMD EPYC).", "Together these used 34 vCPU-hours."]}}